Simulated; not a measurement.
{"formula": "InGa3N4", "space_group": "Cm", "property": "point defect", "of": {"defect": "In vacancy"}, "method": {"name": "HSE06 supercell at one k-point, with the atoms held where r²SCAN left them after a search in PBEsol, and corrected for its size", "program": "VASP 6.6.1, with our DFT code for the band gap and the permittivities, and pydefect 0.10.1 for the correction", "known_error": "This sort of defect wasn't checked systematically, but donors' levels deeper than 0.1 eV were 0.3 eV from measured ones on average, and anion vacancies' 0.5 eV."}, "notes": ["Charges from +3 to −3 were calculated, in a supercell of 72 atoms whose images lie 9.8 Å apart. There, at one mean-value k-point, away from Γ, VASP relaxed 46 defect structures with PBEsol, and then, with r²SCAN, the best at each charge that the defect held. A relaxation stops, often at its first step in the second functional, once it is predicted to gain under 4 meV more in the first or 8 meV in the second, and that gain is counted. One that runs out of steps may have up to 50 meV left. The size correction (after Kumagai and Oba) uses a static permittivity of 10.6 to 11.5 by axis.", "At a charge of −1 or above, the vacancy's holes can bond the anions around it in many ways. So further starting structures brought those anions together, or moved one towards the empty site. The most promising new structures, if any, were also relaxed in r²SCAN, and count where it finds them clearly lower. A still lower one isn't ruled out.", "The remaining notes are on the crystal's structure and ground state.", "The gap in r²SCAN is typically 20 to 30% too narrow, by our tests."], "caution": "Some of these results are doubtful; see the notes after them.", "structure": {"cell": {"a": 12.063, "b": 3.266, "c": 5.681, "beta": 117.8}, "sites": [["In", "2a", 0, 0, 0], ["Ga", "2a", 0.2459, 0, 0.5812], ["Ga", "2a", 0.4981, 0, 0.5038], ["Ga", "2a", 0.7542, 0, 0.0913], ["N", "2a", 0.1994, 0, 0.1997], ["N", "2a", 0.4265, 0, 0.7427], ["N", "2a", 0.6864, 0, 0.6925], ["N", "2a", 0.9374, 0, 0.2919]], "relaxed_in": "r²SCAN", "starting_structure": "an ordered model of a disordered alloy, made by putting other elements into a structure from the Materials Project or the Crystallography Open Database and relaxing it with the learned potential PET-OMat"}, "values": {"host_band_gap_eV": 2.18, "stable_charges": null, "transition_levels": [{"charges": "+3/+2", "above_valence_band_eV": null, "below_conduction_band_eV": null}, {"charges": "+2/+1", "above_valence_band_eV": null, "below_conduction_band_eV": null}, {"charges": "+1/0", "above_valence_band_eV": 1.14, "below_conduction_band_eV": 1.04}, {"charges": "0/-1", "above_valence_band_eV": 1.32, "below_conduction_band_eV": 0.86}, {"charges": "-1/-2", "above_valence_band_eV": 1.73, "below_conduction_band_eV": 0.45}]}, "ground_state": {"method": "r²SCAN", "program": "our DFT code", "energy_above_hull_meV_per_atom": 55, "magnetic_order": "none"}, "notes_on_the_results": {"notes": ["VASP then ran HSE06 on eight of the defect's structures and on the perfect cell, with the atoms held. Those are the states that were stable in r²SCAN or might become so, and the hybrid hasn't tested any other charge. The valence-band top is the perfect cell's highest level, moved by r²SCAN's step from its k-point to the true top, and the gap of 2.2 eV is HSE06's by our DFT code.", "A hybrid can put a charge's structures and spins in another order than r²SCAN does, and tends to favour bonds between anions. So any other one that r²SCAN had relaxed was to be repeated too, if by r²SCAN's differences of energy it would come within 0.2 eV of being stable in HSE06, or within 0.8 eV where it has more such bonds than r²SCAN's choice. That added two runs, at a charge of +1 and 0, but none of them changes the stable states.", "The level (+1/0) lies 1.14 eV above the valence-band top and 1.04 eV below the conduction-band bottom. (0/−1) lies 1.32 eV above the valence-band top and 0.86 eV below the conduction-band bottom. (−1/−2) lies 1.73 eV above the valence-band top and 0.45 eV below the conduction-band bottom.", "At a charge of −2, with one unpaired electron and 66% of the atoms' spin on one N, its 4 nearest N (at first 2.09 to 2.13 Å away) move by under 0.05 Å on average. At a charge of −1, with two unpaired electrons and 67% of the atoms' spin on two N, its 4 nearest N (at first 2.09 to 2.13 Å away) move by under 0.05 Å on average. At a charge of 0, with three unpaired electrons and 82% of the atoms' spin on four N, its 4 nearest N (at first 2.09 to 2.13 Å away) move by under 0.05 Å on average. At a charge of +1, one N atom nearby moves 2.2 Å, into the empty site, and then has 2 N at 1.42 Å. At a charge of +2, with one unpaired electron and 50% of the atoms' spin on one N, one N atom nearby moves 2.6 Å, into the empty site, and then has 3 N at 1.42 to 1.47 Å.", "At a charge of +1, HSE06 leaves a force of 1.4 eV/Å, net of any in the perfect cell, on an atom, so that state might gain up to some tenths of an eV by relaxing.", "Each charge's spin was chosen at a k-point that splits degenerate levels, and in PBEsol unless another came close there, so a higher one may be the true one. At a charge of +2 it has in effect become N on In's site beside a vacancy of N. No barrier to that change was calculated, so a plain vacancy may persist, with other levels. Only the nearest neighbours are listed, so longer bonds may be left out.", "The closed shell at a charge of −3 didn't come out stable, but may be, since in r²SCAN the size correction and the valence-band top's move to HSE06's come to over two thirds of its level's height.", "The study in r²SCAN has these doubts, which the hybrid hasn't tested. With the Fermi level at the conduction-band bottom, Ga on In's site and a distant vacancy of Ga together may cost less, so there this vacancy may turn into such a pair.", "The charges +2, +1 and 0 are stable by 0.09 eV at most, which is within this method's error, so they may not all be stable.", "Separate calculations, on this crystal or similar ones, suggest that, at a charge of +2, +1, −1, −2 or −3, the vacancy may have a lower structure than this search found. So the values that this is estimated to change most aren't given, and others may be off by some tenths of an eV. The other values and notes are for the structures that were found, which may persist behind a barrier that wasn't calculated."]}, "run_times": {"this_property": ["Our DFT code, r²SCAN single point (8 atoms, 96 k-points): 4 s on 4 vCPUs (AMD EPYC).", "Our DFT code, HSE06 single point with band energies (8 atoms, 225 k-points, bands at 1 k-point): 77 s on 16 vCPUs (AMD EPYC).", "Our DFT code, r²SCAN single point with band energies (8 atoms, 225 k-points, bands at 4 k-points): 9 s on 4 vCPUs (AMD EPYC).", "Our DFT code, r²SCAN DFPT Γ-point phonons, permittivity and Born charges with their ground state (8 atoms, 240 k-points, 1,080-point k-mesh for the density and further k-points of its own for the field's response): 61 s on 16 vCPUs (AMD EPYC).", "pydefect, finite-size charge corrections, 67 runs: 2 to 4 s each on 4 vCPUs, summing to 2.5 min.", "Its runs, timed or not, include those on the perfect crystal, and the semilocal search for the defect's structures."]}}